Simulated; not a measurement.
{"material": "PtSeTe on Mo₀.₂₅W₀.₇₅Se₂", "family": "stacked monolayers of transition-metal dichalcogenides", "design": {"first": "Mo0.25W0.75Se2", "second": "PtSeTe"}, "what": "The band offsets of one monolayer on another. The barrier for an electron is the second sheet's conduction edge less the first's, and for a hole the first's valence edge less the second's. Where a sheet's two faces are of different elements, the one named last faces the other sheet. A polar sheet's free structure may be given either way up. No sheet's stability was tested. Structures are Cartesian, in Å.", "method": "Each free sheet is relaxed in r²SCAN+rVV10 within its structure type, after a rough relaxation in PBEsol. Its band edges against the vacuum are HSE06's, with r²SCAN's shift by spin–orbit coupling. A slightly strained common cell, relaxed in r²SCAN+rVV10, adds the dipole that joining makes. It stands for a twisted or incommensurate stack, on which the spacing and binding depend. The sheets' mixing of states and screening of each other are left out, as are excitons, and an alloy is one ordered cell. All is in VASP, without spin polarisation.", "check_against_measurements": {"summary": "Five measured barriers for electrons, all between dichalcogenides of Mo, W or Pt, were missed by 0.07 eV on average, and the difference between two that share a sheet by 0.13 eV, against 0.29 for predicting no change. Three are differences of excitons' energies that neglect their binding, so are probably too small (Baranowski 2017, Catanzaro 2023, Zhao 2024), one is converted from a valence offset (Li 2021, with Goryca 2019's gaps), and the only one from tunnelling spectra was missed by 0.26 eV (Zhang 2025). No polar sheet, no sheet of Zr, Hf or Pd, and no gap or binding energy was checked.", "properties": {"barrier for electrons": {"bar": "missed, with only five measured junctions and four independent changes, where it asks for six of each (their error in a change was 0.13 eV, against 0.29 for predicting none)", "least_change_taken_as_resolved": "0.3 eV"}}, "failed": {"barrier for holes": "an error in a change of 1.12 eV, against a bar of 0.35 and 1.07 for predicting no change, mostly through three doubtful measurements among nine"}}, "caution": "Some of these results are doubtful; see the notes after them.", "first": {"name": "Mo0.25W0.75Se2", "formula": "MoW3Se8", "structure_type": "trigonal prisms, with the metals ordered in a 2×2 cell", "edges_against_the_facing_vacuum_eV": {"r2SCAN": {"valence": -5.37, "conduction": -3.743}, "HSE06": {"valence": -5.562, "conduction": -3.591}, "HSE06_with_spin_orbit_shift": {"valence": -5.36, "conduction": -3.618}}, "edges_in_this_cell's_zone": ["K", "K"], "gap_eV": 1.741, "least_direct_gap_eV": 1.741, "vacuum_rise_from_far_to_facing_side_eV": -0.0, "before_relaxing": {"symbols": ["Se", "Mo", "Se", "Se", "W", "Se", "Se", "W", "Se", "Se", "W", "Se"], "cell": [[6.7072, 0.0, 0.0], [-3.3536, 5.808606, 0.0], [0.0, 0.0, 17.349461]], "positions": [[-0.0, 1.936202, 7.0], [0.0, 0.0, 8.674731], [-0.0, 1.936202, 10.349461], [-1.6768, 4.840505, 7.0], [-1.6768, 2.904303, 8.674731], [-1.6768, 4.840505, 10.349461], [3.3536, 1.936202, 7.0], [3.3536, 0.0, 8.674731], [3.3536, 1.936202, 10.349461], [1.6768, 4.840505, 7.0], [1.6768, 2.904303, 8.674731], [1.6768, 4.840505, 10.349461]]}, "relaxed": {"symbols": ["Se", "Mo", "Se", "Se", "W", "Se", "Se", "W", "Se", "Se", "W", "Se"], "cell": [[6.612208, 0.0, 0.0], [-3.306104, 5.72634, 0.0], [0.0, 0.0, 17.330514]], "positions": [[-0.0, 1.909514, 7.0], [-0.0, 0.0, 8.665257], [-0.0, 1.909514, 10.330514], [-1.652416, 4.771583, 7.0], [-1.647469, 2.866394, 8.665257], [-1.652416, 4.771583, 10.330514], [3.306104, 1.90878, 7.003111], [-0.0, 5.719893, 8.665257], [3.306104, 1.90878, 10.327403], [1.652416, 4.771583, 7.0], [1.647469, 2.866394, 8.665257], [1.652416, 4.771583, 10.330514]]}}, "second": {"name": "PtSeTe", "formula": "PtTeSe", "structure_type": "octahedra, like CdI₂", "edges_against_the_facing_vacuum_eV": {"r2SCAN": {"valence": -4.976, "conduction": -3.849}, "HSE06": {"valence": -5.115, "conduction": -3.682}, "HSE06_with_spin_orbit_shift": {"valence": -4.844, "conduction": -3.713}}, "edges_in_this_cell's_zone": ["Γ", "0.82 Å⁻¹ from Γ"], "gap_eV": 1.131, "least_direct_gap_eV": 1.656, "vacuum_rise_from_far_to_facing_side_eV": -0.883, "before_relaxing": {"symbols": ["Se", "Pt", "Te"], "cell": [[3.6608, 0.0, 0.0], [-1.8304, 3.170346, 0.0], [0.0, 0.0, 17.188142]], "positions": [[-0.0, 2.113564, 7.0], [0.0, 0.0, 8.444454], [1.8304, 1.056782, 10.188142]]}, "relaxed": {"symbols": ["Se", "Pt", "Te"], "cell": [[3.832608, 0.0, 0.0], [-1.916304, 3.319136, 0.0], [0.0, 0.0, 16.727501]], "positions": [[-0.0, 2.212757, 7.0], [-0.0, 0.0, 8.309944], [1.916304, 1.106379, 9.727501]]}}, "alignment": "type I, with both carriers lowest in PtSeTe", "barriers_from_first_into_second_eV": {"electron": -0.153, "hole": -0.457}, "stack": {"principal_strains": [[0.0227, 0.0227], [-0.0213, -0.0213]], "spacing_A": 3.658, "rigid_binding_meV_per_A2": 15.82, "rise_of_second_sheet_by_the_dipole_eV": -0.059, "before_relaxing": {"symbols": ["Se", "Mo", "Se", "Se", "W", "Se", "Se", "W", "Se", "Se", "W", "Se", "Se", "Mo", "Se", "Se", "W", "Se", "Se", "W", "Se", "Se", "W", "Se", "Se", "Mo", "Se", "Se", "W", "Se", "Se", "W", "Se", "Se", "W", "Se", "Se", "Mo", "Se", "Se", "W", "Se", "Se", "W", "Se", "Se", "W", "Se", "Se", "Pt", "Te", "Se", "Pt", "Te", "Se", "Pt", "Te", "Se", "Pt", "Te", "Se", "Pt", "Te", "Se", "Pt", "Te", "Se", "Pt", "Te", "Se", "Pt", "Te", "Se", "Pt", "Te", "Se", "Pt", "Te", "Se", "Pt", "Te", "Se", "Pt", "Te", "Se", "Pt", "Te"], "cell": [[13.524804, 0.0, 0.0], [-6.762402, 11.712824, 0.0], [0.0, 0.0, 23.487015]], "positions": [[0.0, 1.952888, 7.0], [0.0, 0.0, 8.665257], [0.0, 1.952888, 10.330514], [-1.68995, 4.879968, 7.0], [-1.684891, 2.931503, 8.665257], [-1.68995, 4.879968, 10.330514], [3.381201, 1.952137, 7.003111], [0.0, 5.849819, 8.665257], [3.381201, 1.952137, 10.327403], [1.68995, 4.879968, 7.0], [1.684891, 2.931503, 8.665257], [1.68995, 4.879968, 10.330514], [-3.381201, 7.8093, 7.0], [-3.381201, 5.856412, 8.665257], [-3.381201, 7.8093, 10.330514], [-5.071151, 10.73638, 7.0], [-5.066092, 8.787915, 8.665257], [-5.071151, 10.73638, 10.330514], [0.0, 7.80855, 7.003111], [-3.381201, 11.706231, 8.665257], [0.0, 7.80855, 10.327403], [-1.691251, 10.73638, 7.0], [-1.69631, 8.787915, 8.665257], [-1.691251, 10.73638, 10.330514], [6.762402, 1.952888, 7.0], [6.762402, 0.0, 8.665257], [6.762402, 1.952888, 10.330514], [5.072452, 4.879968, 7.0], [5.077512, 2.931503, 8.665257], [5.072452, 4.879968, 10.330514], [10.143603, 1.952137, 7.003111], [6.762402, 5.849819, 8.665257], [10.143603, 1.952137, 10.327403], [8.452352, 4.879968, 7.0], [8.447293, 2.931503, 8.665257], [8.452352, 4.879968, 10.330514], [3.381201, 7.8093, 7.0], [3.381201, 5.856412, 8.665257], [3.381201, 7.8093, 10.330514], [1.691251, 10.73638, 7.0], [1.69631, 8.787915, 8.665257], [1.691251, 10.73638, 10.330514], [6.762402, 7.80855, 7.003111], [3.381201, 11.706231, 8.665257], [6.762402, 7.80855, 10.327403], [5.071151, 10.73638, 7.0], [5.066092, 8.787915, 8.665257], [5.071151, 10.73638, 10.330514], [7.592587, 6.176577, 16.487015], [8.112772, 8.278878, 15.177071], [6.032033, 7.67822, 13.759514], [8.632957, 2.572631, 16.487015], [9.153141, 4.674932, 15.177071], [7.072402, 4.074274, 13.759514], [2.910924, 10.681509, 16.487015], [10.193511, 1.070986, 15.177071], [8.112772, 0.470329, 13.759514], [3.951294, 7.077563, 16.487015], [4.471478, 9.179865, 15.177071], [2.390739, 8.579207, 13.759514], [4.991663, 3.473617, 16.487015], [5.511848, 5.575919, 15.177071], [3.431109, 4.975261, 13.759514], [-0.730369, 11.582496, 16.487015], [6.552217, 1.971973, 15.177071], [4.471478, 1.371315, 13.759514], [0.31, 7.97855, 16.487015], [0.830185, 10.080851, 15.177071], [-1.250554, 9.480193, 13.759514], [1.35037, 4.374604, 16.487015], [1.870554, 6.476905, 15.177071], [-0.210185, 5.876247, 13.759514], [2.390739, 0.770658, 16.487015], [2.910924, 2.872959, 15.177071], [0.830185, 2.272301, 13.759514], [-3.331293, 8.879536, 16.487015], [-2.811109, 10.981838, 15.177071], [-4.891848, 10.38118, 13.759514], [-2.290924, 5.27559, 16.487015], [-1.770739, 7.377892, 15.177071], [9.673326, 6.777234, 13.759514], [12.27425, 1.671644, 16.487015], [-0.73037, 3.773946, 15.177071], [10.713696, 3.173288, 13.759514], [6.552218, 9.780523, 16.487015], [0.31, 0.17, 15.177071], [4.991663, 11.282166, 13.759514]]}, "relaxed": {"symbols": ["Se", "Mo", "Se", "Se", "W", "Se", "Se", "W", "Se", "Se", "W", "Se", "Se", "Mo", "Se", "Se", "W", "Se", "Se", "W", "Se", "Se", "W", "Se", "Se", "Mo", "Se", "Se", "W", "Se", "Se", "W", "Se", "Se", "W", "Se", "Se", "Mo", "Se", "Se", "W", "Se", "Se", "W", "Se", "Se", "W", "Se", "Se", "Pt", "Te", "Se", "Pt", "Te", "Se", "Pt", "Te", "Se", "Pt", "Te", "Se", "Pt", "Te", "Se", "Pt", "Te", "Se", "Pt", "Te", "Se", "Pt", "Te", "Se", "Pt", "Te", "Se", "Pt", "Te", "Se", "Pt", "Te", "Se", "Pt", "Te", "Se", "Pt", "Te"], "cell": [[13.524804, 0.0, 0.0], [-6.762402, 11.712824, 0.0], [0.0, 0.0, 23.760342]], "positions": [[-0.001372, 1.957212, 7.002899], [-0.002177, 0.000172, 8.636085], [-0.007577, 1.952297, 10.278567], [-1.687733, 4.879242, 7.006801], [-1.687261, 2.932114, 8.644756], [-1.68932, 4.878813, 10.289821], [3.381415, 1.954211, 7.007988], [-0.000656, 5.84918, 8.647636], [3.374093, 1.955857, 10.281743], [1.687166, 4.879219, 7.006824], [1.680976, 2.933115, 8.64432], [1.684861, 4.877816, 10.290012], [-3.378969, 7.811915, 7.004365], [-3.379911, 5.857938, 8.646315], [-3.377925, 7.819367, 10.282816], [-5.068021, 10.736165, 7.0], [-5.062411, 8.790186, 8.638463], [-5.071967, 10.740183, 10.270637], [0.000528, 7.808344, 7.009855], [-3.381195, 11.708534, 8.641817], [0.001273, 7.809424, 10.287198], [-1.69234, 10.736057, 7.005492], [-1.694944, 8.790799, 8.645351], [-1.695695, 10.740568, 10.285713], [6.762415, 1.955924, 7.007968], [6.762835, 0.00061, 8.64767], [6.76128, 1.955754, 10.292152], [5.075276, 4.877963, 7.006903], [5.07811, 2.932561, 8.648064], [5.077709, 4.879487, 10.289582], [10.142109, 1.952154, 7.008587], [6.764801, 5.84763, 8.645213], [10.141626, 1.945706, 10.283318], [8.450911, 4.877944, 7.006914], [8.446082, 2.931664, 8.648511], [8.4542, 4.880558, 10.289305], [3.380605, 7.810226, 7.004993], [3.381758, 5.854313, 8.646549], [3.386788, 7.807144, 10.284739], [1.692597, 10.73423, 7.006234], [1.698249, 8.786393, 8.646441], [1.694871, 10.729879, 10.287645], [6.763774, 7.806823, 7.004963], [3.379823, 11.702883, 8.64316], [6.771297, 7.810634, 10.272255], [5.067509, 10.734159, 7.000757], [5.066866, 8.785035, 8.639592], [5.070096, 10.728197, 10.27296], [7.591801, 6.174226, 16.759511], [8.111821, 8.276334, 15.411953], [6.025283, 7.67697, 13.947256], [8.631465, 2.572734, 16.760342], [9.152337, 4.673844, 15.411206], [7.070395, 4.071925, 13.937393], [2.908847, 10.683391, 16.758617], [10.191817, 1.07413, 15.412176], [8.111964, 0.474579, 13.93835], [3.950933, 7.077296, 16.758071], [4.468667, 9.181006, 15.411508], [2.386134, 8.583306, 13.940062], [4.993, 3.473931, 16.75955], [5.510993, 5.575123, 15.40959], [3.432433, 4.975233, 13.937992], [-0.72972, 11.583214, 16.759256], [6.552163, 1.971073, 15.410555], [4.4768, 1.369076, 13.94106], [0.309759, 7.978233, 16.75639], [0.830012, 10.082044, 15.408538], [-1.250359, 9.477306, 13.939648], [1.351665, 4.374999, 16.757087], [1.870307, 6.476036, 15.406855], [-0.209093, 5.875649, 13.936314], [2.392603, 0.771543, 16.758716], [2.912953, 2.873315, 15.410542], [0.838202, 2.275537, 13.944637], [-3.33094, 8.877302, 16.757983], [-2.809468, 10.980457, 15.412142], [-4.8892, 10.376223, 13.95139], [-2.290812, 5.274336, 16.757844], [-1.77135, 7.376442, 15.406474], [-3.85514, 6.769943, 13.941725], [12.273916, 1.672733, 16.758436], [-0.729787, 3.775156, 15.408856], [10.714349, 3.176416, 13.940174], [6.551419, 9.780291, 16.758139], [0.311257, 0.171408, 15.411329], [4.98942, 11.289175, 13.949941]]}}, "notes_on_the_results": {"warnings": ["One barrier is too near zero for this method to settle the type of alignment."]}, "run_times": ["r²SCAN+rVV10 relaxation of a free sheet in VASP, on 5×5 k-points (12 atoms): 1,247 s on 16 vCPUs (Intel Xeon).", "r²SCAN and HSE06 bands of a free sheet in VASP, on 6×6 k-points (12 atoms): 261 s on 60 vCPUs (Intel Xeon).", "r²SCAN bands of a free sheet with spin–orbit coupling in VASP, on 6×6 k-points (12 atoms): 199 s on 60 vCPUs (Intel Xeon).", "r²SCAN+rVV10 relaxation of a free sheet in VASP, on 8×8 k-points (3 atoms): 278 s on 16 vCPUs (AMD EPYC).", "r²SCAN and HSE06 bands of a free sheet in VASP, on 12×12 k-points (3 atoms): 87 s on 16 vCPUs (Intel Xeon).", "r²SCAN bands of a free sheet with spin–orbit coupling in VASP, on 24×24 k-points (3 atoms): 518 s on 16 vCPUs (AMD EPYC).", "r²SCAN+rVV10 search for the stack's spacing in VASP, on 2×2 k-points (87 atoms): 1,620 s on 60 vCPUs (Intel Xeon).", "r²SCAN+rVV10 relaxation of the stack in VASP, on 2×2 k-points (87 atoms): 1,686 s on 60 vCPUs (Intel Xeon).", "r²SCAN+rVV10 energy and dipole of the stack in VASP, on 2×2 k-points (87 atoms): 2,381 s on 60 vCPUs (AMD EPYC).", "r²SCAN+rVV10 energy and dipole of the stack's lower sheet in VASP, on 2×2 k-points (48 atoms): 631 s on 60 vCPUs (AMD EPYC).", "r²SCAN+rVV10 energy and dipole of the stack's upper sheet in VASP, on 2×2 k-points (39 atoms): 239 s on 60 vCPUs (Intel Xeon)."]}